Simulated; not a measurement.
{"formula": "SrSiO3", "space_group": "Pm-3m", "property": "point defect", "of": {"defect": "interstitial H"}, "method": {"name": "HSE06 supercell at one k-point, with the atoms held where r²SCAN left them after a search in PBEsol, and corrected for its size", "program": "VASP 6.6.1, with our DFT code for the band gap and the permittivities, and pydefect 0.10.1 for the correction", "known_error": "Hydrogen's levels were 0.09 eV from measured ones on average in eight semiconductors, though in wide gaps it came out deep where a shallow state is also seen."}, "notes": ["Charges from +1 to −1 were calculated, in a supercell of 80 atoms whose images lie 10.3 Å apart. There, at one mean-value k-point, away from Γ, VASP relaxed ten defect structures with PBEsol, and then, with r²SCAN, the best at each charge that the defect held. A relaxation stops, often at its first step in the second functional, once it is predicted to gain under 4 meV more in the first or 8 meV in the second, and that gain is counted. One that runs out of steps may have up to 50 meV left. The size correction (after Kumagai and Oba) uses a static permittivity of 21.", "Only its likeliest places were calculated, so a lower one may have been missed. Only the nearest neighbours are listed, so longer bonds may be left out.", "The remaining notes are on the crystal's structure and ground state.", "The gap in r²SCAN is typically 20 to 30% too narrow, by our tests."], "caution": "Some of these results are doubtful; see the notes after them.", "structure": {"cell": {"a": 3.658}, "sites": [["Sr", "1a", 0, 0, 0], ["Si", "1b", 0.5, 0.5, 0.5], ["O", "3c", 0, 0.5, 0.5]], "relaxed_in": "r²SCAN", "starting_structure": "a calculated one from the Materials Project"}, "values": {"host_band_gap_eV": 4.71, "stable_charges": null, "transition_levels": [{"charges": "+1/-1", "above_valence_band_eV": null, "below_conduction_band_eV": null}]}, "ground_state": {"method": "r²SCAN", "program": "our DFT code", "energy_above_hull_meV_per_atom": 278, "magnetic_order": "none"}, "notes_on_the_results": {"notes": ["VASP then ran HSE06 on two of the defect's structures and on the perfect cell, with the atoms held. Those are the states that were stable in r²SCAN or might become so, and the hybrid hasn't tested any other charge. The valence-band top is the perfect cell's highest level, moved by r²SCAN's step from its k-point to the true top, and the gap of 4.7 eV is HSE06's by our DFT code.", "As the Fermi level rises through the gap, the defect's charge seems to go from +1 to −1. (+1/−1) isn't settled: at a charge of 0, the search for a trapped electron found only one that has at most a quarter of its orbital on any one atom, and whose depth this method can't give. Such a carrier can still be a small polaron that one atom shares with its neighbours. By r²SCAN or r²SCAN+rVV10, with the self-interaction taken out, most that we examined had over two thirds of their orbital on seven atoms. Whatever that state's energy, the charges +1 and −1 cross 4.11 eV above the valence-band top and 0.60 eV below the conduction-band bottom, so the donor level is at least that deep. The charge of −1 may not be stable at all, since the state at a charge of 0 may lie lower.", "Counting from the valence-band top, the study from r²SCAN's energies, in the same gap, has (+1/−1) unsettled at 4.20 eV.", "At a charge of +1, it has 1 O at 0.99 Å. At a charge of −1, it has 1 Si at 1.35 Å.", "HSE06 often makes so wide a gap too narrow, by a few tenths of an eV or, in the widest, by over 2 eV, so levels may lie further from one edge or both than is given, and one just inside the true gap may be missed.", "The remaining notes are on the crystal's structure and ground state.", "The crystal lies 278 meV per atom above another structure of this formula, a measured one (COD 2006166) in space group C2/c."]}, "run_times": {"this_property": ["Our DFT code, r²SCAN single point (5 atoms, 256 k-points): 5 s on 4 vCPUs (Intel Xeon Platinum 8259CL).", "Our DFT code, HSE06 single point with band energies (5 atoms, 5×5×5 k-mesh, bands at 1 k-point): 6 s on 16 vCPUs (AMD EPYC).", "Our DFT code, r²SCAN single point with band energies (5 atoms, 500 k-points, bands at 4 k-points): 5 s on 4 vCPUs (AMD EPYC).", "Our DFT code, r²SCAN DFPT Γ-point phonons, permittivity and Born charges with their ground state (5 atoms, 256 k-points, further k-points of its own for the field's response): 11 s on 4 vCPUs (AMD EPYC).", "pydefect, finite-size charge corrections, 16 runs: 2 s each on 4 vCPUs (Intel Xeon), summing to 32 s.", "Its runs, timed or not, include those on the perfect crystal, and the semilocal search for the defect's structures."]}}